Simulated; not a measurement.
{"subject": "A step of wet etching: the Ga–N bond of Ga(OH)₂(H₂O)–NH₂, attacked in water by H₂O₂, as an oxidant, with 3 further water molecules", "context": "The cluster is a free molecule that stands for one site of GaN, with no lattice to hold it. A metal starts with at most four neighbours here, fewer than it has in many solids, and so may react far more easily than its film. Its levels include its uptake of water, which is taken to be fast, so they aren't like for like with a nonmetal's. It can take up only the case's own few waters, which it shares with any second metal, so it may still have too few. The etchant is met in peroxide baths. Clusters and etchants are crossed systematically, so this needn't be a workable etch, and one step's rate isn't a film's etch rate.", "cluster_smiles": "[OH][Ga:1]([OH])(<-[OH2])[NH2:2]", "etchant_smiles": "[OH:3][OH:4]", "numbered_atoms": "1 is the centre, 2 leaves it, and 3 or an atom like it attacks, and parts from 4. Protons on N, O, S and halogens are free to move, so the names are of the starting forms.", "total_charge": 0, "method": {"search": "A learned potential (OrbMol-v2), with a correction for the solvent that we fitted to DFT, searched at random for the complexes, intermediates and saddles, with protons passing directly or by way of the other molecules. It kept only paths on which the named etchant breaks the named bond, though a water may bind the centre too, and which leave the cluster's other bonds whole. So an attack by another of the molecules, on another bond or on a capping group may be faster. Most of that search ran on a quicker network that we taught to copy the potential, which then refined the lowest. A second search tried more of the waters on each metal, and other ways of sharing them and their protons, at the minima and saddles of the likelier paths, and a third did so again at those that then seemed to decide the barrier. DFT converged those that seemed clearly lower, and ωB97M-V chose among them. B3LYP-D4 binds each of a metal's ligands about 10 kJ/mol more weakly than ωB97M-V. That, and its liking for H₃O⁺, were then allowed for in choosing those forms, the paths and the side wells. A further search sought only a 1,2-shift, in which the oxidant's O binds one end of the bond, and the other end moves on to it as the oxidant splits. All structures are closed shells, so no path by way of radicals, or of the solid's own electrons and holes, was searched.", "structures_and_vibrations": "B3LYP-D4 in PySCF, in a C-PCM continuum of water with SMD's radii (but at least 2 Å for metals), then converged the lowest candidates, followed each saddle downhill to both its ends by relaxations in short steps, and gave the vibrations, by differences of its forces. Its basis is def2-SVP on H to F, and def2-TZVP on heavier atoms without the main groups' f functions, with diffuse functions on N, chalcogens and halogens. Every structure, vibration and energy here is from DFT or beyond. ", "energies": "Final energies are single points by PySCF, in the def2-TZVPD basis with density fitting, in SMD's continuum of water at 25 °C, with SMD18's radii for Br and I and at least 2 Å for each metal. Elements past Kr have def2's scalar-relativistic core potentials, and there is no other relativity, no spin–orbit coupling and no counterpoise correction. The second continuum is C-PCM, with 1.2 times the van der Waals radii (1.32 Å for H, and at least 2.4 Å for metals) and no surface tensions. The values in a vacuum are on the same structures. There most ions with two or more negative charges don't bind their last electrons, which only the basis holds in. CCSD(T) is a composite estimate of its basis limit in a vacuum, with ωB97M-V's solvation energy added: Hartree–Fock in quadruple zeta, MP2's correlation extrapolated from triple and quadruple zeta (both by PySCF), and Psi4's DLPNO-CCSD(T) less its local MP2 in triple zeta, with its normal cut-offs, but for a tight one on pairs and looser ones on triples. The bases are jun-cc-pV(n+d)Z for H, B to F and Al to Cl, cc-pwCVnZ for the d block, and aug-cc-pwCVnZ less its highest diffuse shell for the heavier p block, with core potentials from Cu on. The d block's outer cores and the heavier p block's d shells are correlated, and other cores are frozen. On 14 small reactions of ours, the local approximation was 0.014 eV (0.6% of their mean size) from canonical CCSD(T) on average, and at most 0.04 eV (3%), and bound every complex a little too weakly.", "charges_and_bond_orders": "Charges, Wiberg's bond orders (both in intrinsic atomic orbitals) and frontier levels are ωB97M-V's in SMD. Atoms are numbered by their lines in that point's own structure, and angles are in degrees.", "free_energies": "A free energy adds to each method's energy the zero-point and thermal terms of a rigid rotor and harmonic oscillator, with Grimme's free-rotor entropy for soft modes, at 1 mol/L. Each state is the lowest arrangement that was found for it, with no symmetry number or entropy of conformers, so values are for one bond. Changes of conformer and of hydrogen bonds, the moves of protons away from an intermediate's centre or within the reactants' and products' complexes, and a metal's uptake of water are all taken to be fast.", "barriers_and_rates": "The barrier is the largest rise in free energy along the path, from the separate reactants, their complex, or any intermediate that is reached before that rise's top. B3LYP-D4, with estimated thermal terms, judges which minima off the path are so reached. But where such a minimum seemed deep enough to raise the barrier, and its way in lay within about 30 kJ/mol of that top, ωB97M-V at 25 °C settles it for all methods. Every method's barrier is along the path that is lowest by ωB97M-V, which needn't be its own lowest. Rates are Eyring's, with no tunnelling or recrossing. The continuum is that of pure water at 25 °C at every temperature, which is a rough stand-in for a hot or concentrated bath, and its own entropy is counted in the energy. Bringing molecules together costs a gas's entropy here, so a barrier from the separate reactants probably grows too fast with temperature, by roughly 15 kJ/mol in 100 K, and these rates give no reliable activation energy."}, "known_errors": "These calculations missed their check against measurements, in every method. On 31 measured rates of molecules in water, ωB97M-V's barriers are 13 kJ/mol (17%) off on average, which is over a hundredfold in rate. It orders 49 of 53 clearly different pairs of molecules' rates rightly, but its differences are about as far off as the measured ones are large. Against 19 etch rates of Si, Ge and their compounds, each taken as one site's barrier, it's 27 kJ/mol (30%) off, and orders only 16 of 21 clear pairs rightly, so it doesn't predict selectivities. Its 22 activation energies are 30 kJ/mol (51%) too low on average. No molecule tested an oxidation, fluoride's attack on Si, or any bond of Si or Ge but Si–O, and nothing tested HfO₂, ZrO₂, a low-k film or any III–V compound but AlN. For metals, ωB97M-V's barriers are 15 kJ/mol (29%) too low on average for eight exchanges on dissolved Al and Ga. Against nine etch rates of metals' oxides they are 44 (54%) too low, and order only 8 of 14 clear pairs rightly. In our oxidations by peroxides, ωB97M-V is on average 14 kJ/mol (about 12% of the barrier) above CCSD(T) at 100 highest saddles whose O–O is over 1.7 Å, by up to 49, but on average level with it at 292 shorter ones. So a barrier with a long O–O is probably too high, and its choice between two mechanisms with unlike O–O lengths is unreliable. The products' complex is the lowest oxidised form that was found, which may lie further steps beyond the last saddle. In our own tests, three new searches in place of the one, with an earlier and less thorough way of following them up, moved 102 barriers by 4 kJ/mol (6%) on average, 13 of them by over 10, and by at most 26. Converging and vibrating the structures again in a triple-zeta basis on every atom moved 21 smaller cases' barriers by 1.2 kJ/mol (1.4%) on average, and by at most 4. The forces leave out the grid's response. Adding it, on a finer grid, moved 34 structures' free energies by 0.3 kJ/mol on average (0.4% of a typical barrier), and by at most 3.", "separate_reactants": {"about": "The zero of every level is the cluster alone at 1 mol/L, and the etchant together with its waters at 1 mol/L, each in the continuum. The cluster's form has NH₃(Ga) and OH(Ga) in place of the named form's NH₂(Ga) and OH₂(Ga), since none was found that is clearly lower by ωB97M-V. Its metal has taken up no more water there, so the other levels include any that it then binds.", "cluster": {"centre": "Ga2", "centre's_charge": 1.38, "centre's_neighbours": [{"atoms": "Ga2–N1", "group": "NH₃, which leaves", "length_ang": 2.02, "bond_order": 0.44, "charge": -0.79, "hydrogen_bonds_accepted": 0}, {"atoms": "Ga2–O3", "group": "OH", "length_ang": 1.849, "bond_order": 0.68, "charge": -0.95, "hydrogen_bonds_accepted": 0, "angle_from_the_leaving_atom": 108}, {"atoms": "Ga2–O4", "group": "OH", "length_ang": 1.847, "bond_order": 0.69, "charge": -0.95, "hydrogen_bonds_accepted": 0, "angle_from_the_leaving_atom": 100}, {"atoms": "Ga2–O5", "group": "OH", "length_ang": 1.847, "bond_order": 0.68, "charge": -0.95, "hydrogen_bonds_accepted": 0, "angle_from_the_leaving_atom": 107}], "highest_filled_eV": -10.715, "lowest_empty_eV": 0.479}, "etchant_with_its_waters": {"molecules": "H₂O₂ + 3 H₂O", "highest_filled_eV": -10.452}}, "mechanism": "oxidation in several steps", "lowest_path_found": [{"point": "the reactants' complex", "molecules": "GaH₆NO₃ + H₂O₂ + 3 H₂O", "free_energy_at_25_C_kJ_per_mol": {"ωB97M-V": 9.3, "PBE0-D3(BJ)": 2.5, "r²SCAN-D4": 1.4, "LC-ωPBE-D3(BJ)": 10.1, "ωB97M-V in C-PCM": 5.8}, "energy_without_thermal_terms_by_ωB97M-V_kJ_per_mol": -53.6, "centre": "Ga2", "centre's_charge": 1.38, "centre's_neighbours": [{"atoms": "Ga2–N5", "group": "NH₃, which leaves", "length_ang": 1.99, "bond_order": 0.48, "charge": -0.79, "hydrogen_bonds_accepted": 0}, {"atoms": "Ga2–O1", "group": "OH", "length_ang": 1.86, "bond_order": 0.62, "charge": -0.86, "hydrogen_bonds_accepted": 2, "angle_from_the_leaving_atom": 101}, {"atoms": "Ga2–O3", "group": "OH", "length_ang": 1.853, "bond_order": 0.66, "charge": -0.88, "hydrogen_bonds_accepted": 1, "angle_from_the_leaving_atom": 107}, {"atoms": "Ga2–O10", "group": "OH", "length_ang": 1.848, "bond_order": 0.68, "charge": -0.88, "hydrogen_bonds_accepted": 1, "angle_from_the_leaving_atom": 104}]}, {"point": "saddle 1", "what": "Between the two ends of its descents, Ga2–O6 forms, H20 moves from O6 to O8 and H21 moves from O8 to O9.", "unstable_mode_per_cm": "888i", "that_mode_mostly_changes": ["O8–H20", "O6–H20", "O8–H21", "O9–H21"], "free_energy_at_25_C_kJ_per_mol": {"ωB97M-V": 56.3, "PBE0-D3(BJ)": 47.3, "r²SCAN-D4": 32.2, "LC-ωPBE-D3(BJ)": 56.4, "ωB97M-V in C-PCM": 48.4}, "energy_without_thermal_terms_by_ωB97M-V_kJ_per_mol": 4.6, "centre": "Ga2", "centre's_charge": 1.33, "centre's_neighbours": [{"atoms": "Ga2–N5", "group": "NH₃, which leaves", "length_ang": 2.07, "bond_order": 0.42, "charge": -0.77, "hydrogen_bonds_accepted": 0}, {"atoms": "Ga2–O4", "group": "OH", "length_ang": 1.881, "bond_order": 0.58, "charge": -0.86, "hydrogen_bonds_accepted": 2, "angle_from_the_leaving_atom": 96}, {"atoms": "Ga2–O6", "group": "OH(O)", "length_ang": 2.178, "bond_order": 0.33, "charge": -0.45, "hydrogen_bonds_accepted": 0, "angle_from_the_leaving_atom": 177}, {"atoms": "Ga2–O9", "group": "OH₂", "length_ang": 1.953, "bond_order": 0.47, "charge": -0.75, "hydrogen_bonds_accepted": 0, "angle_from_the_leaving_atom": 92}, {"atoms": "Ga2–O10", "group": "OH", "length_ang": 1.845, "bond_order": 0.71, "charge": -0.93, "hydrogen_bonds_accepted": 0, "angle_from_the_leaving_atom": 92}], "other_changing_bonds": [{"atoms": "O6–H20", "length_ang": 1.172, "bond_order": 0.45}, {"atoms": "O8–H20", "length_ang": 1.25, "bond_order": 0.39}, {"atoms": "O8–H21", "length_ang": 1.331, "bond_order": 0.32}, {"atoms": "O9–H21", "length_ang": 1.116, "bond_order": 0.51}]}, {"point": "intermediate 1", "what": "an intermediate with the bond whole, and a new group other than water on the metal", "molecules": "GaH₆NO₄ + 4 H₂O", "free_energy_at_25_C_kJ_per_mol": {"ωB97M-V": 16.7, "PBE0-D3(BJ)": 11.7, "r²SCAN-D4": 7.9, "LC-ωPBE-D3(BJ)": 19.9, "ωB97M-V in C-PCM": 8.9}, "energy_without_thermal_terms_by_ωB97M-V_kJ_per_mol": -41.7, "centre": "Ga2", "centre's_charge": 1.38, "centre's_neighbours": [{"atoms": "Ga2–N5", "group": "NH₃, which leaves", "length_ang": 1.984, "bond_order": 0.5, "charge": -0.79, "hydrogen_bonds_accepted": 0}, {"atoms": "Ga2–O1", "group": "OH", "length_ang": 1.853, "bond_order": 0.66, "charge": -0.89, "hydrogen_bonds_accepted": 1, "angle_from_the_leaving_atom": 107}, {"atoms": "Ga2–O3", "group": "OH", "length_ang": 1.84, "bond_order": 0.69, "charge": -0.89, "hydrogen_bonds_accepted": 1, "angle_from_the_leaving_atom": 107}, {"atoms": "Ga2–O6", "group": "O(O)", "length_ang": 1.891, "bond_order": 0.56, "charge": -0.54, "hydrogen_bonds_accepted": 1, "angle_from_the_leaving_atom": 106}]}, {"point": "saddle 2", "what": "Between the two ends of its descents, N5–O6 forms, Ga2–N5 breaks, O6–O7 breaks and H22 moves from O10 to O7.", "unstable_mode_per_cm": "482i", "that_mode_mostly_changes": ["N5–O6", "O6–O7"], "free_energy_at_25_C_kJ_per_mol": {"ωB97M-V": 162.2, "PBE0-D3(BJ)": 148.5, "r²SCAN-D4": 106.7, "LC-ωPBE-D3(BJ)": 188.4, "ωB97M-V in C-PCM": 155.3}, "energy_without_thermal_terms_by_ωB97M-V_kJ_per_mol": 110.2, "centre": "Ga2", "centre's_charge": 1.34, "centre's_neighbours": [{"atoms": "Ga2–N5", "group": "NH₃, which leaves", "length_ang": 2.717, "bond_order": 0.09, "charge": -0.68, "hydrogen_bonds_accepted": 0}, {"atoms": "Ga2–O1", "group": "OH", "length_ang": 1.84, "bond_order": 0.7, "charge": -0.93, "hydrogen_bonds_accepted": 0, "angle_from_the_leaving_atom": 85}, {"atoms": "Ga2–O3", "group": "OH", "length_ang": 1.851, "bond_order": 0.65, "charge": -0.89, "hydrogen_bonds_accepted": 1, "angle_from_the_leaving_atom": 89}, {"atoms": "Ga2–O6", "group": "O(O)", "length_ang": 1.949, "bond_order": 0.46, "charge": -0.44, "hydrogen_bonds_accepted": 1, "angle_from_the_leaving_atom": 50}, {"atoms": "Ga2–O10", "group": "OH", "length_ang": 1.883, "bond_order": 0.59, "charge": -0.89, "hydrogen_bonds_accepted": 1, "angle_from_the_leaving_atom": 147}], "other_changing_bonds": [{"atoms": "N5–O6", "length_ang": 2.081, "bond_order": 0.31}, {"atoms": "O6–O7", "length_ang": 1.753, "bond_order": 0.65}, {"atoms": "O7–H22", "length_ang": 1.021, "bond_order": 0.67}], "other_imaginary_modes_counted_as_real_per_cm": ["65i"]}, {"point": "the products' complex", "molecules": "GaH₄O₄⁻ + H₄NO⁺ + 3 H₂O", "free_energy_at_25_C_kJ_per_mol": {"ωB97M-V": -71.5, "PBE0-D3(BJ)": -83.7, "r²SCAN-D4": -82.3, "LC-ωPBE-D3(BJ)": -74.9, "ωB97M-V in C-PCM": -88.2}, "energy_without_thermal_terms_by_ωB97M-V_kJ_per_mol": -137.8, "centre": "Ga2", "centre's_charge": 1.36, "centre's_neighbours": [{"atoms": "Ga2–N5", "group": "NH₃(O), which leaves", "length_ang": 3.913, "bond_order": 0, "charge": -0.24, "hydrogen_bonds_accepted": 0}, {"atoms": "Ga2–O1", "group": "OH", "length_ang": 1.871, "bond_order": 0.6, "charge": -0.89, "hydrogen_bonds_accepted": 1}, {"atoms": "Ga2–O3", "group": "OH", "length_ang": 1.853, "bond_order": 0.69, "charge": -0.94, "hydrogen_bonds_accepted": 0}, {"atoms": "Ga2–O4", "group": "OH", "length_ang": 1.877, "bond_order": 0.58, "charge": -0.86, "hydrogen_bonds_accepted": 2}, {"atoms": "Ga2–O7", "group": "OH", "length_ang": 1.865, "bond_order": 0.63, "charge": -0.9, "hydrogen_bonds_accepted": 1}]}], "barrier": {"at_25_C_kJ_per_mol": {"ωB97M-V": 162.2, "PBE0-D3(BJ)": 148.5, "r²SCAN-D4": 106.7, "LC-ωPBE-D3(BJ)": 188.4, "ωB97M-V in C-PCM": 155.3}, "range_over_the_methods_kJ_per_mol": 81.7, "that_range_as_percent_of_ωB97M-V's_barrier": 50, "by_ωB97M-V_it_runs": "from the separate reactants to saddle 2", "its_parts_by_ωB97M-V_kJ_per_mol": {"energy_in_a_vacuum": -0.4, "the_continuum": 110.6, "zero_point_energy": -0.9, "thermal_enthalpy": -0.9, "minus_T_times_entropy": 53.8}, "the_same_rise_by_the_structures'_B3LYP-D4_kJ_per_mol": 134.5}, "rates": [{"celsius": 25, "barrier_by_ωB97M-V_kJ_per_mol": 162.2, "log10_of_the_rate_per_second_with_1_mol_per_L_of_etchant": {"ωB97M-V": -15.6, "PBE0-D3(BJ)": -13.2, "r²SCAN-D4": -5.9, "LC-ωPBE-D3(BJ)": -20.2, "ωB97M-V in C-PCM": -14.4}}, {"celsius": 80, "barrier_by_ωB97M-V_kJ_per_mol": 172.8, "log10_of_the_rate_per_second_with_1_mol_per_L_of_etchant": {"ωB97M-V": -12.7, "PBE0-D3(BJ)": -10.7, "r²SCAN-D4": -4.5, "LC-ωPBE-D3(BJ)": -16.6, "ωB97M-V in C-PCM": -11.7}}], "net_reaction": {"about": "That bond's reaction with the neutral reagent, between separate molecules in the continuum with no explicit water, each at 1 mol/L but for water, which is pure. The form of [NH2][Ga]([OH])([OH])<-[OH2] that is used has NH₃(Ga) and OH(Ga) in place of the named form's NH₂(Ga) and OH₂(Ga), since none was found that is clearly lower by ωB97M-V. The form of N[O][Ga]([OH])([OH])<-[OH2] that is used has NH₃(O) and OH(Ga) in place of the named form's NH₂(O) and OH₂(Ga), since none was found that is clearly lower by ωB97M-V. The path's own products may differ from these, as by taking up water. Against eight measured equilibria, ωB97M-V's net reactions are 28 kJ/mol (109%) too favourable for the four in which HF replaces a borate's OH, and 6 (47%) off on average for the rest.", "smiles": "OO + [NH2][Ga]([OH])([OH])<-[OH2] >> N[O][Ga]([OH])([OH])<-[OH2] + O", "free_energy_at_25_C_kJ_per_mol": {"ωB97M-V": -76.0, "PBE0-D3(BJ)": -77.9, "r²SCAN-D4": -75.6, "LC-ωPBE-D3(BJ)": -78.5, "CCSD(T)": -76.9, "ωB97M-V in C-PCM": -82.7}, "energy_without_thermal_terms_by_ωB97M-V_kJ_per_mol": -96.3}, "other_saddles_or_held_points": {"about": "These are the structures' own B3LYP-D4 energies, with no thermal terms, above the reactants' complex. None is on the paths above.", "list": [{"between": ["the products' complex", "an intermediate with the bond whole, and no new group other than water on the metal, after the oxidant has split"], "is_a_saddle": true, "energy_kJ_per_mol": -52.2, "changing_bonds_ang": ["Ga–N 3.10"]}, {"between": ["the products' complex", "a side reaction's product"], "is_a_saddle": true, "energy_kJ_per_mol": 166.6, "changing_bonds_ang": ["N–O 1.93", "O–O 1.85", "O–H 1.03", "O–H 1.55"]}, {"between": ["the reactants' complex", "an intermediate with the bond whole, and no new group other than water on the metal, after the oxidant has split"], "is_a_saddle": true, "energy_kJ_per_mol": 174.7, "changing_bonds_ang": ["N–O 2.02", "O–O 1.82"]}, {"between": ["the reactants' complex", "the products' complex"], "is_a_saddle": true, "energy_kJ_per_mol": 175.3, "changing_bonds_ang": ["Ga–N 2.69", "Ga–O 1.94", "N–O 2.14", "O–O 1.71", "O–H 1.04", "O–H 1.49"]}, {"between": ["the products' complex", "an intermediate with the bond whole, and a new group other than water on the metal"], "is_a_saddle": true, "energy_kJ_per_mol": 178.7, "changing_bonds_ang": ["Ga–O 3.20", "N–O 2.19", "O–O 1.81"]}]}, "starts_in_the_search": 9061, "series": ["Ga(OH)₂(H₂O) bound to an element of group V, in which what changes is the group that leaves", "M(OH)₂(H₂O)–NH₂, in which what changes is the element M", "Ga(OH)₂(H₂O)–NH₂ with each etchant"], "structures_ang": {"the separate cluster": ["N -1.009 0.330 1.095", "Ga 0.373 -0.023 -0.336", "O 0.257 -1.812 -0.792", "O -0.131 1.220 -1.605", "O 2.028 0.350 0.393", "H -0.993 1.308 1.403", "H -1.960 0.133 0.764", "H -0.557 -2.003 -1.281", "H 0.431 1.177 -2.392", "H -0.851 -0.251 1.925", "H 2.411 -0.427 0.827"], "the reactants' complex": ["O 0.137 0.687 1.323", "Ga 0.642 0.637 -0.466", "O 2.416 0.116 -0.587", "O 0.444 -1.742 2.448", "N -0.462 -0.872 -1.147", "O 1.270 -2.893 0.182", "O 2.643 -2.453 0.090", "O -2.654 0.702 1.035", "O -2.586 2.079 -1.431", "O 0.132 2.083 -1.498", "H 0.533 1.422 1.815", "H 0.000 -1.753 -0.868", "H 1.134 -1.700 3.127", "H 0.354 -0.811 2.107", "H -1.404 -0.863 -0.742", "H -0.561 -0.868 -2.167", "H 0.983 -2.541 1.075", "H 2.562 -1.495 -0.203", "H -1.694 0.708 1.249", "H 2.793 0.296 -1.462", "H -2.923 2.986 -1.377", "H -1.599 2.171 -1.485", "H 0.542 2.911 -1.206", "H -2.702 1.194 0.186"], "saddle 1": ["O -1.655 0.098 -2.091", "Ga 0.066 -0.735 1.120", "O 0.232 2.100 -2.688", "O -0.185 -1.572 -0.545", "N -1.843 -1.095 1.833", "O 2.039 -0.239 0.339", "O 2.333 -0.987 -0.866", "O 1.583 2.041 -0.270", "O -0.268 1.188 1.044", "O 0.848 -1.402 2.652", "H 1.813 -1.374 2.577", "H 1.441 -1.393 -1.038", "H -1.942 -0.382 -2.882", "H -0.560 -2.462 -0.474", "H -1.997 -2.098 1.977", "H -2.572 -0.771 1.191", "H 2.147 2.697 0.166", "H -0.434 1.401 -2.505", "H -1.143 -0.565 -1.558", "H 1.960 0.879 -0.006", "H 0.517 1.723 0.460", "H -1.139 1.437 0.693", "H -2.008 -0.636 2.735", "H 0.765 2.147 -1.862"], "intermediate 1": ["O 0.008 -0.103 2.805", "Ga 0.129 -0.423 0.984", "O 0.690 -2.095 0.462", "O -1.417 0.019 -2.525", "N 1.451 0.867 0.260", "O -1.525 0.002 0.170", "O -1.828 1.400 0.458", "O 1.241 0.537 -2.610", "O 2.261 -1.971 -1.802", "O -2.446 0.979 3.075", "H 0.197 -0.900 3.324", "H -0.021 -2.754 0.480", "H -1.494 -0.034 -1.535", "H -1.637 -0.869 -2.844", "H 1.254 1.823 0.573", "H 1.444 0.864 -0.779", "H 2.404 0.639 0.564", "H -2.187 1.348 1.384", "H 0.265 0.373 -2.691", "H 1.479 1.136 -3.333", "H 1.694 -2.067 -1.001", "H 1.984 -1.111 -2.179", "H -2.403 1.772 3.630", "H -1.542 0.568 3.130"], "saddle 2": ["O -2.105 -0.329 2.019", "Ga -0.558 -0.579 1.055", "O 0.970 -0.340 2.073", "O -3.105 0.844 -1.331", "N -0.655 2.102 0.625", "O -0.444 0.436 -0.605", "O -0.236 -0.842 -1.786", "O 2.308 -0.460 -2.059", "O 3.035 0.227 0.447", "O -0.402 -2.291 0.288", "H -2.855 -0.164 1.427", "H -0.367 2.759 -0.098", "H -3.377 0.033 -1.783", "H -2.161 0.690 -1.097", "H -0.047 2.206 1.441", "H -1.626 2.279 0.889", "H 2.294 0.012 1.079", "H 0.766 -0.723 -1.942", "H 2.782 -1.266 -2.312", "H 0.867 0.363 2.732", "H 3.808 -0.247 0.787", "H -0.320 -1.632 -1.145", "H -1.193 -2.831 0.433", "H 2.621 -0.243 -1.138"], "the products' complex": ["O -0.368 1.386 0.973", "Ga -1.476 -0.120 0.921", "O -3.267 0.294 1.155", "O -1.102 -0.860 -0.763", "N 1.236 1.840 -1.107", "O 2.411 1.075 -1.075", "O -0.990 -1.388 2.201", "O 1.655 -1.800 2.061", "O 1.571 -1.334 -0.651", "O -0.570 0.682 -2.894", "H -0.060 1.589 1.869", "H -3.514 1.080 0.645", "H 0.659 1.714 -0.210", "H -1.666 -1.623 -0.960", "H 0.624 1.555 -1.914", "H 1.513 2.823 -1.212", "H 2.106 0.115 -0.898", "H -1.334 -1.168 3.079", "H 1.833 -2.722 2.300", "H 0.672 -1.680 2.189", "H 0.588 -1.245 -0.755", "H 1.688 -1.542 0.309", "H -1.337 1.228 -3.123", "H -0.872 0.102 -2.142"]}, "run_times": ["search by a learned potential (OrbMol-v2) plus a model of solvation, 2 runs (24 atoms): 290 to 661 s each on 32 vCPUs (AMD EPYC).", "convergence of saddles, with the descents to their ends, by B3LYP-D4 in C-PCM water, in PySCF, 8 runs (24 atoms): 326 to 1,378 s each on 8 vCPUs (AMD EPYC, Intel Xeon).", "relaxation of the lowest candidates by B3LYP-D4 in C-PCM water, in PySCF, 3 runs (24 atoms): 331 to 377 s each on 8 vCPUs (AMD EPYC, Intel Xeon).", "vibrations by B3LYP-D4 in C-PCM water, in PySCF, 6 runs (24 atoms): 538 to 775 s each on 16 vCPUs (AMD EPYC).", "def2-TZVPD single points in PySCF, in four functionals in SMD water, and in ωB97M-V also in C-PCM and a vacuum, 16 runs (3 to 24 atoms): 18 to 1,065 s each on 4 vCPUs (AMD EPYC, Intel Xeon).", "search by a learned potential (OrbMol-v2) plus a model of solvation, 10 runs (11 to 24 atoms): 32 to 1,048 s each on 16 vCPUs (AMD EPYC, Intel Xeon).", "relaxation of the lowest candidates by B3LYP-D4 in C-PCM water, in PySCF, 6 runs (3 to 13 atoms): 17 to 162 s each on 4 vCPUs (AMD EPYC, Intel Xeon).", "vibrations by B3LYP-D4 in C-PCM water, in PySCF, 6 runs (3 to 13 atoms): 7 to 257 s each on 4 vCPUs (AMD EPYC, Intel Xeon).", "search by a learned potential (OrbMol-v2) plus a model of solvation, 2 runs (3 to 4 atoms): 10 to 60 s each on 4 vCPUs (AMD EPYC)."]}